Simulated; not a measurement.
{"formula": "AgCmTe2", "space_group": "P-42_1m", "property": "magnetic ground state among collinear orders", "method": {"name": "r²SCAN+rVV10", "program": "dft", "known_error": "On compounds of Ce, Yb and the actinides in our tests, it told rightly whether a magnet has a net moment or is an antiferromagnet in 29 of 41, and gave moments to 30 of 43 that have no magnetic order."}, "notes": ["The moments are spins alone, and a site's is that within a sphere whose radius is about 0.4 of its atom's shortest bond.", "The values with spin–orbit coupling rest on a further run, with no atom moved and the spins started along c. All the others leave it out.", "Nearly all the compounds of Cm from which the hull is built are copies of like elements' compounds, so a missing competing phase is likelier than usual.", "Without spin–orbit coupling, a narrow gap in r²SCAN+rVV10 of a compound of Sb, Te, Hg or Tl can be too wide as well as too narrow."], "caution": "Some of these results are doubtful; see the notes after them.", "values": {"magnetic_order": "antiferromagnetic", "kind_of_order_is_decided_in_this_method": true, "net_moment_μB_per_formula_unit": 0.0, "site_moments_μB": {"Cm": [6.8, -6.8]}, "with_spin_orbit": {"sizes_of_spin_moments_μB": {"Cm": 6.63}}, "without_it_on_the_same_k_points": {"sizes_of_spin_moments_μB": {"Cm": 6.8}}, "list_of_orders": [{"order": "the ground state's order (spins opposed in all of the Cm–Cm pairs at 4.71 Å, half at 5.42 Å, half at 5.81 Å and all at 7.18 Å)", "energy_meV_per_magnetic_atom": -1.9}, {"order": "spins opposed in all of the Cm–Cm pairs at 4.71 Å, half at 5.42 Å, half at 5.81 Å and half at 7.18 Å", "energy_meV_per_magnetic_atom": -1.3}, {"order": "spins opposed in all of the Cm–Cm pairs at 4.71 Å, all at 5.42 Å, none at 5.81 Å and none at 7.18 Å", "energy_meV_per_magnetic_atom": -0.7}, {"order": "parallel spins", "energy_meV_per_magnetic_atom": 0}]}, "structure": {"cell": {"a": 7.184, "c": 4.706}, "sites": [["Ag", "2a", 0, 0, 0], ["Cm", "2c", 0, 0.5, 0.1997], ["Te", "4e", 0.2028, 0.7028, 0.7146]], "relaxed_in": "r²SCAN+rVV10", "starting_structure": "a calculated one, made by putting other elements into a structure from the Materials Project or the Crystallography Open Database, with its cell estimated from like compounds, by learned potentials and a fit to DFT's volumes"}, "ground_state": {"method": "r²SCAN+rVV10", "program": "dft", "energy_above_hull_meV_per_atom": 12}, "notes_on_the_results": {"notes": ["By their coarse meshes of k-points, the list's energies can be several meV off.", "Another structure of this formula, one built by analogy with a form of NdAgTe₂, in space group Pnma, lies 8 meV per atom below the crystal.", "Spins are opposed in all of the Cm–Cm pairs at 4.71 Å and in half at 5.42 Å. The spins form (111) layers 1.4 to 2.1 Å apart, two up and two down.", "This is the lowest state found from eight collinear starts. The list's distances and energies, per Cm, are from rougher runs with fewer k-points, on the structure relaxed from parallel spins. With the full k-points, and relaxed only where that promised a gain, this state lies 1.8 meV per Cm below parallel spins. Relaxing this order promised next to no gain, so its structure is the one to which the parallel start relaxed. The list leaves out further states, from +0.1 up."]}}